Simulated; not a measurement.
{"formula": "RbCuAuBr6", "space_group": "P1", "property": "Mössbauer parameters", "of": {"nucleus": "197Au"}, "method": {"name": "r²SCAN+rVV10", "program": "dft", "known_error": "Those of linear gold(I) were 11 to 38% too small, and those of square-planar gold(III) up to 1.9 mm/s off, most of all where the measured one is near zero. These runs use the DFT code's usual PAW data, as the ground state did."}, "notes": ["The hyperfine field rests on the calculated magnetic order, leaves out its orbital and dipolar parts, which can be as large, and isn't given as a value. It has hardly been tested at this nucleus, and may be several times off.", "Spin–orbit coupling is left out, which can move the gradients at and beside Au. In our tests it moved some heavy elements' by next to nothing, and Bi's in Bi₂Se₃ by over half.", "The gradients are those of the magnetic state, whose order, uneven filling of the orbitals or slight distortion can give a site a gradient or an asymmetry that the structure's symmetry forbids.", "The remaining notes are on the crystal's structure and ground state.", "In our tests on five chlorides and bromides, the gap in r²SCAN with a U was up to 1.5 eV too narrow.", "r²SCAN+U+rVV10 can choose the wrong magnetic order, or give one to a crystal that really has none.", "Where Cu is beyond divalent, the gap and the moments can be false: r²SCAN with a U gave both to LaCuO₃, whose films are paramagnetic metals (Wang et al., arXiv:2504.07369, 2025)."], "caution": "The crystal's structure or ground state is in some doubt; see the notes after the results.", "structure": {"cell": {"a": 5.914, "b": 6.236, "c": 8.275, "alpha": 92.13, "beta": 93.06, "gamma": 111.51}, "sites": [["Rb", "1a", 0, 0, 0], ["Cu", "1a", 0.7675, 0.4513, 0.2463], ["Au", "1a", 0.4308, 0.5237, 0.5668], ["Br", "1a", 0.1794, 0.5965, 0.1866], ["Br", "1a", 0.4293, 0.1924, 0.3863], ["Br", "1a", 0.4595, 0.8498, 0.7489], ["Br", "1a", 0.6073, 0.329, -0.0223], ["Br", "1a", 0.8257, 0.7471, 0.4597], ["Br", "1a", 1.0349, 0.3047, 0.6595]], "relaxed_in": "r²SCAN+U+rVV10 (U = 3 eV on Cu)", "starting_structure": "a calculated one from the Alexandria database"}, "values": {"sites": {"Au": {"isomer_shift_mm_per_s": null, "quadrupole_splitting_mm_per_s": -0.3, "Vzz_1e21_V_per_m2": -2.65, "asymmetry": 0.66, "Vzz_axis": "at 16° to its shortest bond (to Br)", "contact_hyperfine_field_T": null}}}, "ground_state": {"method": "r²SCAN+U+rVV10", "program": "dft", "energy_above_hull_meV_per_atom": 72, "magnetic_order": "ferromagnetic", "kind_of_order_is_decided_in_this_method": false}, "notes_on_the_results": {"notes": ["The parameters are for atoms at rest. Velocities are for the γ ray of 77.3 keV. They are calculated without the U, on the structure and in the magnetic order that r²SCAN+U+rVV10 gave. The splitting has the sign of eQVzz, for the ground level's tabulated quadrupole moment Q of +547 mb (Stone, IAEA, INDC(NDS)-0833, 2021).", "At Au the isomer shift comes out as +0.40 mm/s.", "At Au the calculation gives a contact hyperfine field of −2.6 T, counted as positive along the crystal's net spin moment.", "By Löwdin's projections in the DFT code, Au's d orbitals hold 9.38 electrons, and dxy + dx²−y² − (dxz + dyz)/2 − dz² is +0.25, with z along the axis of Vzz. These counts move charge from anions to cations, so they compare only between sites with like neighbours, and to about 0.03 electron. A positive imbalance makes Vzz more positive, but uneven p orbitals, which aren't counted, often outweigh it.", "The isomer shift is against a source in Pt, from the density at the nucleus by a straight line that is fitted to the measured shifts of 12 sites. It misses those by nearly a fifth of their range, so the shift isn't given as a value.", "The remaining notes are on the crystal's structure and ground state.", "The crystal's relaxation moved far from the starting structure.", "The magnetic order is undecided, since the lowest states are too close to rank with confidence.", "The gap depends on the order: in r²SCAN+U+rVV10 and on the same k-points, another state, with opposed spins and no net moment, has a gap that is 0.07 eV wider.", "The electrons with a U may settle in several states, and this is the lowest that a search found in this cell."]}, "run_times": {"this_property": ["r²SCAN+rVV10 single point with electric field gradients (9 atoms, 168 k-points, spin-polarised): 1.8 min on 4 vCPUs (Intel Xeon).", "r²SCAN+rVV10 single point, 3 runs (9 atoms, spin-polarised): from 36 s (40 k-points) to 37 s (168 k-points) on 16 vCPUs, summing to 1.8 min.", "Together these used 36 vCPU-minutes."]}}